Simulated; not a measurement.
{"formula": "Sc5ZrRu6", "space_group": "Immm", "property": "relaxed structure and formation energy", "method": {"name": "r²SCAN", "program": "dft", "known_error": "On alloys and other crystals with few anions or none in our tests, it missed measured formation enthalpies by 0.05 eV per atom and volumes by 1.5% on average. Its competing phases and elements may have used any of our builds. Put on one zero, their energies agreed within 0.13 meV per atom in nine of ten, but about one magnetic run in fifty ended in another state."}, "notes": ["A learned potential took the relaxation's first steps, and DFT finished it. No distortion of lower symmetry was looked for, except any that an order of spins or orbitals brings, so the crystal may be unstable against one.", "The hull is built from a list of measured and predicted phases of these elements, in the same method. Most of those were relaxed by a learned potential and then loosely by DFT, which in a few left the potential's cell as it was.", "In our tests the cohesive energies of 22 transition metals missed by 0.4 eV per atom on average, and a compound carries its elements' errors in proportion.", "The states at the Fermi level are averaged over about 0.1 eV.", "A label such as Sc1 counts that element's sites, in the structure's order.", "The formation energy is relative to hcp Sc (ferromagnetic in r²SCAN, unlike the real metal; the moments lower that metal by about 40 meV per Sc atom), ω-Zr (lower in r²SCAN than its usual form) and hcp Ru.", "Our list of phases has no other structure of this formula, so none was compared."], "structure": {"cell": {"a": 4.53, "b": 6.411, "c": 13.582}, "sites": [["Sc", "2a", 0, 0, 0], ["Sc", "4i", 0, 0, 0.3309], ["Sc", "4j", 0.5, 0, 0.1661], ["Zr", "2d", 0.5, 0, 0.5], ["Ru", "4h", 0, 0.2472, 0.5], ["Ru", "8l", 0, 0.2516, 0.1656]], "relaxed_in": "r²SCAN", "before_relaxation": {"source": "a calculated one from the Alexandria database", "space_group": "Immm", "cell": {"a": 4.565, "b": 6.455, "c": 13.613}, "sites": [["Sc", "2a", 0, 0, 0], ["Sc", "4i", 0, 0, 0.3308], ["Sc", "4j", 0.5, 0, 0.1662], ["Zr", "2d", 0.5, 0, 0.5], ["Ru", "4h", 0, 0.2479, 0.5], ["Ru", "8l", 0, 0.2514, 0.1659]]}}, "values": {"formation_energy_eV_per_atom": -0.614, "energy_above_hull_meV_per_atom": 0, "cohesive_energy_eV_per_atom": 5.91, "band_gap_eV": 0.0, "states_at_fermi_level_per_eV_per_atom": 0.59, "unenhanced_sommerfeld_coefficient_mJ_per_K2_per_mol_of_atoms": 1.39, "density_g_per_cm3": 7.77, "volume_Å3_per_atom": 16.43, "magnetic_order": "none", "dimensions_of_bonding": 3, "is_polar": false, "nearest_neighbours_Å": {"Sc–Ru": 2.76, "Zr–Ru": 2.76}, "neighbours": {"Sc1": "8 Ru (4 at 2.77 and 4 at 2.78 Å), 4 Sc at 3.20 Å and 2 Zr at 3.21 Å", "Sc2": "8 Ru (2 at 2.76, 4 at 2.77 and 2 at 2.79 Å), 4 Sc (2 at 3.18 and 2 at 3.21 Å) and 2 Zr at 3.23 Å", "Sc3": "8 Ru (6 at 2.78 and 2 at 2.79 Å) and 6 Sc (2 at 3.18, 2 at 3.20 and 2 at 3.21 Å)", "Zr": "8 Ru at 2.76 Å and 6 Sc (2 at 3.21 and 4 at 3.23 Å)", "Ru1": "2 Zr at 2.76 Å, 6 Sc (4 at 2.78 and 2 at 2.79 Å) and 6 Ru (1 at 3.17, 4 at 3.19 and 1 at 3.24 Å)", "Ru2": "1 Zr at 2.76 Å, 7 Sc at 2.76 to 2.79 Å and 6 Ru (3 at 3.19, 2 at 3.22 and 1 at 3.23 Å)"}, "lowest_mixture_of_other_formulas": [{"formula": "Sc3ZrRu4", "space_group": "R-3m", "share_of_atoms": 0.667, "formation_energy_eV_per_atom": -0.64, "structure_is_from": "Alexandria"}, {"formula": "ScRu", "space_group": "Pm-3m", "share_of_atoms": 0.333, "formation_energy_eV_per_atom": -0.559, "structure_is_from": "the Materials Project"}], "energy_above_that_mixture_meV_per_atom": -1}, "notes_on_the_results": {"notes": ["The relaxed crystal is itself among the listed phases, one from Alexandria.", "No lower state came from starting with parallel or opposed spins."]}, "run_times": {"relaxation_and_ground_state": ["The learned potential PET-MAD, first guess at the structure, which DFT may not use (12 atoms): 12 s on 4 vCPUs (AMD EPYC).", "r²SCAN single point, 9 runs (12 atoms): from 12 s (160 k-points, light settings) to 39 s (160 k-points, spin-polarised, light settings) on 4 vCPUs, summing to 4.1 min.", "r²SCAN single point, 2 runs: 11 s (12 atoms, 480 k-points) and 19 s (24 atoms, 80 k-points, spin-polarised, light settings) on 16 vCPUs (AMD EPYC).", "r²SCAN relaxation (12 atoms, 192 k-points, 5 steps): 14 s on 16 vCPUs (AMD EPYC).", "r²SCAN single point with band energies (12 atoms, 240 k-points, bands at 194 k-points): 14 s on 16 vCPUs (AMD EPYC).", "Together these used 33 vCPU-minutes."]}}